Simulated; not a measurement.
{"formula": "Rh2Al9", "space_group": "P2_1/c", "property": "a calculation that gave no result", "of": {"calculation": "a search for hops in a learned potential", "settings": {"ion": "Al", "by": "vacancy"}}, "method": {"name": "a search for hops in a learned potential, for the crystal as relaxed in r²SCAN", "program": "UPET 0.3.1, and the DFT code"}, "caution": "Some of these results are doubtful; see the notes after them.", "structure": {"cell": {"a": 6.322, "b": 6.423, "c": 8.677, "beta": 95.14}, "sites": [["Rh", "4e", 0.2638, 0.1229, 0.8313], ["Al", "2a", 0, 0, 0], ["Al", "4e", 0.0966, 0.7121, 0.2264], ["Al", "4e", 0.2133, 0.1065, 0.5396], ["Al", "4e", 0.3883, 0.6956, 0.4965], ["Al", "4e", 0.4018, 0.0225, 0.2698]], "relaxed_in": "r²SCAN", "starting_structure": "a measured one from the Crystallography Open Database"}, "ground_state": {"method": "r²SCAN", "program": "dft", "energy_above_hull_meV_per_atom": 0, "magnetic_order": "none"}, "notes_on_the_results": {"notes": ["No barrier is given for Al by vacancies, since the lowest path that was found between Al's own sites needs a hop of 2.85 Å, while Rh's lie 2.45 Å from them, so that a cycle of jumps through those, which isn't tried, may be lower. So DFT had no sound path to calculate. The search ran in the learned potential PET-MAD, in a supercell of 88 atoms that repeats every 12.1 Å, with the crystal's lattice held. The vacancy and its saddles were then relaxed again in a cell of 264 atoms (12.9 Å), whose energies are given. The vacancy is lowest at Al1. It is 0.37 eV higher at Al4 and 0.58 eV higher at Al5. A plain vacancy at Al2 or Al3 isn't stable. Energies are counted from the vacancy's lowest form. The vacancy's lowest hops are one from Al1 to Al1, in which 2 atoms move together, by 2.85 and 2.73 Å, with its saddle at 0.62 eV; one from Al4 to Al5, of 2.98 Å, at 0.70 eV; one from Al1 to Al4, in which 2 atoms move together, by 2.87 and 2.86 Å, at 0.74 eV; one from Al1 to Al4, of 2.76 Å along ⟨210⟩, at 0.74 eV; one from Al4 to Al4, of 2.88 Å, at 0.88 eV. Of 23 candidate hops, 19 were followed to a saddle, and 6 of those proved to be several hops in a row. As the potential relaxes them, without DFT, the hops that it followed to a saddle cross the crystal in the bc plane at 0.62 eV, which fails a check and may be far off. That figure doesn't count as a value. Every barrier, place, length and energy here, but the perfect crystal's, comes from structures that the learned potential relaxed and DFT didn't. Within one search, any second potential only recalculates the energies, with no atom moved, and its figures aren't given here.", "In hindsight, the atoms don't move in step in the hop whose moves are 2.85 and 2.73 Å, though they're said to move together. At the top of its path, at least one of them has under a third of the fastest one's pace, for the length of its move."]}, "run_times": {"this_calculation": ["The learned potential PET-MAD, relaxations and nudged elastic bands for a vacancy's hops (87 atoms, at least 19 paths, minima and saddles relaxed again with 263 atoms): 28 min on 16 vCPUs (AMD EPYC)."]}}